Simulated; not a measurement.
{"formula": "Zn9Ga2Al", "space_group": "P4/mmm", "property": "vacancy", "of": {"defect": "Ga vacancy", "ends_as": "Zn on Ga's site beside a vacancy of Zn", "charge": 0}, "method": {"name": "r²SCAN supercell, relaxed in a fixed cell", "program": "dft", "known_error": "In 25 pure metals the vacancy's energy was 0.3 eV from the measured one on average and up to 1.1 eV off; no alloy or metallic compound was checked, and of magnetic compounds only two oxides, whose O vacancies were 0.3 and 0.9 eV too high."}, "notes": ["It is in a supercell of 96 atoms that repeats every 11.0 Å.", "Its cell was run without spin, so no moment was looked for."], "caution": "Some of these results are doubtful; see the notes after them.", "structure": {"cell": {"a": 3.906, "c": 11.787}, "sites": [["Zn", "1a", 0, 0, 0], ["Zn", "2e", 0, 0.5, 0.5], ["Zn", "2g", 0, 0, 0.3334], ["Zn", "4i", 0, 0.5, 0.1645], ["Ga", "2h", 0.5, 0.5, 0.3317], ["Al", "1c", 0.5, 0.5, 0]], "relaxed_in": "r²SCAN", "starting_structure": "a calculated one from the Alexandria database"}, "values": {"formation_energy_with_its_atom_put_in_its_element_eV": 0.19, "the_same_with_no_atom_moved_eV": 0.59, "element_as": "α-Ga (space group Cmce)", "change_of_net_moment_muB": null}, "ground_state": {"method": "r²SCAN", "program": "dft", "energy_above_hull_meV_per_atom": 56, "magnetic_order": "none"}, "notes_on_the_results": {"notes": ["Relaxing moves the nearest atoms: 12 Zn by up to 2.74 Å inwards. One Zn atom moves into the empty site and leaves its own, so the defect is an antisite beside a vacancy of Zn. The distances that shorten by 0.4 Å or more, to under 3.6 Å, are 2 Zn–Zn from 3.91 to 2.70 Å, 4 Zn–Zn from 4.79 to 2.75 Å and 1 Zn–Zn from 5.52 to 2.78 Å.", "A learned potential (PET-OMat) gave DFT its first guess. It also pushed the atoms around this vacancy to look for other minima, and the lowest that it reached in that way led DFT to the form that counts. Such a search can miss a still lower one. Also relaxed: the same site from its first guess, 0.28 eV higher (its largest move is Zn's 0.09 Å).", "The crystal lies above a mixture that has elemental Ga, so Ga's chemical potential in it may be above the element's, which would raise the energy by as much."]}, "run_times": {"this_property": ["The learned potential PET-OMat, relaxations of a supercell with a vacancy (95 atoms, 1 defect position): 30 s on 16 vCPUs (Intel Xeon).", "r²SCAN relaxation in a fixed cell, 3 runs (3×3×3 k-mesh, 4 steps): from 6.8 min to 31 min (both of those: 95 atoms) on 16 vCPUs (AMD EPYC), summing to 60 min.", "r²SCAN single point, 2 runs (12 atoms): 19 s (216 k-points) and 50 s (768 k-points) on 4 vCPUs (AMD EPYC).", "r²SCAN single point, 2 runs (95 atoms): 4.3 min (3×3×3 k-mesh) and 68 min (96 k-points) on 16 vCPUs (AMD EPYC).", "Together these used 36 vCPU-hours.", "Its runs, timed or not, include those on the perfect crystal, but not any shared ones behind its element's energy."]}}